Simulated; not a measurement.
{"formula": "La4AuAl3", "space_group": "P4/mmm", "property": "relaxed structure and formation energy", "method": {"name": "r²SCAN", "program": "dft", "known_error": "On alloys and other crystals with few anions or none in our tests, it missed measured formation enthalpies by 0.05 eV per atom and volumes by 1.5% on average. Its competing phases and elements may have used any of our builds. Put on one zero, their energies agreed within 0.13 meV per atom in nine of ten, but about one magnetic run in fifty ended in another state."}, "notes": ["The values with spin–orbit coupling rest on a further run, with no atom moved. All the others leave it out.", "The hull is built from a list of measured and predicted phases of these elements, in the same method. Most of those were relaxed by a learned potential and then loosely by DFT, which in a few left the potential's cell as it was.", "In our tests the cohesive energies of 22 transition metals missed by 0.4 eV per atom on average, and a compound carries its elements' errors in proportion.", "The states at the Fermi level are averaged over about 0.1 eV.", "A label such as La1 counts that element's sites, in the structure's order.", "The formation energy is relative to double hcp La, fcc Au and fcc Al.", "Our list of phases has no other structure of this formula, so none was compared."], "structure": {"cell": {"a": 3.702, "c": 16.027}, "sites": [["La", "2g", 0, 0, 0.1225], ["La", "2g", 0, 0, 0.3742], ["Au", "1c", 0.5, 0.5, 0], ["Al", "1d", 0.5, 0.5, 0.5], ["Al", "2h", 0.5, 0.5, 0.2467]], "relaxed_in": "r²SCAN", "before_relaxation": {"source": "a guess, made by putting other elements into a known structure and scaling its cell", "space_group": "P4/mmm", "cell": {"a": 3.65, "c": 16.395}, "sites": [["La", "2g", 0, 0, 0.1022], ["La", "2g", 0, 0, 0.3675], ["Au", "1c", 0.5, 0.5, 0], ["Al", "1d", 0.5, 0.5, 0.5], ["Al", "2h", 0.5, 0.5, 0.2345]]}}, "values": {"formation_energy_eV_per_atom": -0.482, "energy_above_hull_meV_per_atom": 92, "cohesive_energy_eV_per_atom": 4.22, "band_gap_eV": 0.0, "states_at_fermi_level_per_eV_per_atom": 0.73, "unenhanced_sommerfeld_coefficient_mJ_per_K2_per_mol_of_atoms": 1.72, "density_g_per_cm3": 6.3, "volume_Å3_per_atom": 27.45, "magnetic_order": "none", "formation_energy_with_spin_orbit_eV_per_atom": -0.484, "band_gap_with_spin_orbit_eV": 0.0, "states_at_fermi_level_with_spin_orbit_per_eV_per_atom": 0.74, "dimensions_of_bonding": 3, "is_polar": false, "nearest_neighbours_Å": {"La–Au": 3.27, "La–Al": 3.29}, "neighbours": {"La1": "4 Au at 3.27 Å, 4 Al at 3.29 Å and 6 La (4 at 3.70, 1 at 3.93 and 1 at 4.03 Å)", "La2": "8 Al (4 at 3.30 and 4 at 3.32 Å) and 6 La (4 at 3.70 and 2 at 4.03 Å)", "Au": "8 La at 3.27 Å", "Al1": "8 La at 3.30 Å", "Al2": "8 La (4 at 3.29 and 4 at 3.32 Å)"}, "shortest_distances_of_other_pairs_Å": {"Au–Au": 3.7, "Al–Al": 3.7, "Au–Al": 3.95}, "lowest_mixture_of_other_formulas": [{"formula": "LaAl", "space_group": "Cmcm", "share_of_atoms": 0.75, "formation_energy_eV_per_atom": -0.466, "structure_is_from": "the Materials Project"}, {"formula": "LaAu", "space_group": "Cmcm", "share_of_atoms": 0.25, "formation_energy_eV_per_atom": -0.9, "structure_is_from": "the Materials Project"}], "energy_above_that_mixture_meV_per_atom": 92}, "notes_on_the_results": {"notes": ["DFT reaches this structure both by itself and after a learned potential has taken the relaxation's first steps. No distortion of lower symmetry was looked for, except any that an order of spins or orbitals brings, so the crystal may be unstable against one.", "No lower state came from starting with parallel or opposed spins."]}, "run_times": {"relaxation_and_ground_state": ["The learned potential PET-MAD, first guess at the structure, which DFT may not use (8 atoms): 16 s on 4 vCPUs (AMD EPYC).", "r²SCAN single point, 11 runs: from 8 s (8 atoms, 200 k-points, light settings) to 36 s (16 atoms, 98 k-points, spin-polarised, light settings) on 4 vCPUs (AMD EPYC), summing to 3.0 min.", "r²SCAN single point, 3 runs (16 atoms, spin-polarised, light settings): from 11 s (100 k-points) to 25 s (128 k-points) on 16 vCPUs (AMD EPYC), summing to 48 s.", "r²SCAN relaxation, 2 runs (8 atoms, 256 k-points, spin-polarised): 25 s (9 steps) and 29 s (10 steps) on 16 vCPUs (AMD EPYC).", "r²SCAN relaxation, 3 runs (8 atoms): from 15 s (64 k-points, 5 steps) to 24 s (196 k-points, 6 steps) on 4 vCPUs (AMD EPYC), summing to 61 s.", "r²SCAN single point with band energies (8 atoms, 256 k-points, bands at 124 k-points): 11 s on 16 vCPUs (AMD EPYC).", "r²SCAN single point with density of states (8 atoms, 98 k-points, 784-point k-mesh for the density of states): 20 s on 4 vCPUs (AMD EPYC).", "r²SCAN+SOC single point with density of states (8 atoms, 98 k-points, 784-point k-mesh for the density of states): 24 s on 16 vCPUs (AMD EPYC).", "Together these used 55 vCPU-minutes."]}}